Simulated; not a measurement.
{"formula": "SbI3", "space_group": "R-3", "property": "relaxed structure and ground state", "method": {"name": "revTPSS", "program": "VASP 6.6.1", "in_general": "The crystal is relaxed with density functional theory in VASP, a plane-wave PAW code, using revTPSS, a meta-GGA functional, with spin. DFT starts from a learned potential's guess (PET-MAD or PET-OMat) where that lies near the starting structure, and from the starting structure too where the guess goes far. A few collinear magnetic orders are tried wherever a moment survives, and the relaxation keeps the starting symmetry unless such an order lowers it. All this is at 0 K, for perfectly ordered crystals, without zero-point energy, spin–orbit coupling, a Hubbard U or long-range dispersion forces. VASP gives the energies, forces and stresses, and our own optimiser moves the atoms and the cell, with the stress corrected for the finite cutoff.", "caveats": ["Spin–orbit coupling, which is left out, may narrow this gap. In our tests on 207 iodides, pooled over methods from PBE and r²SCAN to hybrids and G₀W₀, it took 0.2 eV off the gap in the median, and up to 0.5.", "In our tests this functional took one or more elements, which it isn't run on, to energies that seem too low by over 0.1 eV per atom. A compound could do the same."]}, "caution": "Some of these results are doubtful; see the notes after them.", "structure": {"cell": {"a": 7.577, "c": 26.068}, "sites": [["Sb", "6c", 0, 0, 0.1669], ["I", "18f", 0.0174, 0.3338, 0.9015]], "relaxed_in": "revTPSS", "starting_structure": "a measured one from the Crystallography Open Database", "before_relaxation": {"space_group": "R-3", "cell": {"a": 7.48, "c": 20.9}, "sites": [["Sb", "6c", 0, 0, 0.182], ["I", "18f", 0.002, 0.3415, 0.9195]]}}, "values": {"volume_Å3_per_atom": 54.01, "density_g_per_cm3": 3.86, "formation_energy_eV_per_atom": -0.355, "band_gap_eV": 2.3, "least_direct_gap_eV": 2.43, "magnetic_order": "none"}, "measured": ["Measured at an unlisted temperature: a = 7.480 Å and c = 20.900 Å (Zeitschrift für Kristallographie 123, 67, 1966; COD 8104286). The relaxed volume is 28.0% larger. In the measured cell, the relaxed fractional coordinates put the farthest atom 0.41 Å from its measured place."], "notes_on_the_results": {"notes": ["Relaxed SbI₃: space group R-3, 8 atoms in the primitive cell, 54.01 Å³ per atom, 3.86 g/cm³", "Neighbours: Sb has 6 I (3 at 3.03 and 3 at 3.04 Å) [SbI₆ octahedron]. I has 2 Sb at 3.03 and 3.04 Å (92° apart).", "The strongest bonds, judged by their lengths, form layers, and the shortest contact between those is I–I at 5.70 Å.", "DFT ends in this structure both from the starting structure and from a learned potential's guess.", "Formation energy: −0.355 eV per atom, from rhombohedral Sb (space group R-3m) and solid I₂ (space group Cmce).", "Magnetism: no moments survive from a start with parallel spins.", "Band gap (revTPSS): 2.30 eV, indirect, from a point near k = (0, 0.25, 1.25) to the zone-boundary point k = (0, 0, 1.5). At their nearest, the two edges' k-points lie 0.25 Å⁻¹ apart. The least direct gap is 2.43 eV, at a point near k = (0.1, 0.15, 0.93). Spin–orbit coupling, which is left out, may narrow this gap. In our tests on 207 iodides, pooled over methods from PBE and r²SCAN to hybrids and G₀W₀, it took 0.2 eV off the gap in the median, and up to 0.5. Here k is in the reciprocal axes of the conventional cell."], "on_the_method": {"caveats": ["Its layers, chains or molecules are all but unbound in this functional, so its volume probably depends on where the relaxation stopped."]}}, "run_times": {"this_calculation": ["VASP, revTPSS single point, 2 runs (8 atoms, 16 k-points, spin-polarised, light settings): 2.4 to 3.2 min each on 4 vCPUs.", "The learned potential PET-OMat, finite-difference Hessian to precondition DFT's relaxation, 5 runs (8 atoms): 9 to 13 s each on 4 vCPUs (AMD EPYC), summing to 56 s.", "VASP, revTPSS relaxation, 2 runs (8 atoms, 16 k-points, 10 steps): 14 to 16 min each on 4 vCPUs (AMD EPYC).", "VASP, revTPSS relaxation, 3 runs (8 atoms): from 2.3 min (16 k-points, 4 steps) to 6.5 min (4×4×4 k-mesh, 3 steps) on 16 vCPUs (AMD EPYC), summing to 12 min.", "VASP, revTPSS single point with band energies (8 atoms, 25 k-points, bands at 99 k-points): 24 min on 4 vCPUs (AMD EPYC).", "Together these used 7.3 vCPU-hours."]}}